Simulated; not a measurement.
{"material": "amorphous SiO₂/largely crystalline HfO₂ with an oxide layer of 75% Mo and 25% Tc", "family": "dipole layers between amorphous silica and largely crystalline hafnia", "design": {"dopant": "Tc", "codopant": "Mo", "share": 75}, "added_cations_1e14_per_cm2": {"Mo": 5.44, "Tc": 1.81}, "method": "Learned potentials made this structure. NEP89 quenched the two films, and PET-MAD relaxed them, and then, with every mass set to 25 u, melted the middle of the stack at 5000 K, held it at 3200 K for 4.5 ps, cooled it to 1400 K in 9 ps and then to 100 K, and relaxed it. r²SCAN at 500 eV (PAW, Γ point, dipole correction) then relaxed it for up to 12 steps, towards 0.12 eV/Å. Atoms tagged 0 stayed where the potentials put them, and those tagged 2 moved as one body. The undoped stacks' and crystalline oxides' values were calculated beforehand in the DFT code, with the same PAW files. A threshold shift is the vacuum step of a blank, which is the same stack with a layer of HfO₂, less this stack's. In trials with Tc alone, no chain of bonds joined the silica to the hafnia in 8 of 11 cells. The shift of such a cell is that of two separate faces with the oxide between them, and not of a bonded gate stack.", "check_against_measurements": "This method missed its check: for six elements, differences between mean shifts were 0.32 V off, where 0.25 was allowed and predicting no change gives 0.44. That supports a large change's direction, and not its size. The other quantities are unchecked. No measured shift was compared for Mo. No measured shift was compared for Tc.", "limits": "There is no silicon channel, gate metal or fixed charge, and the layer was put at the interface by hand. The potentials have no explicit long-range electrostatics. PET-MAD's energies favour large dipoles more than r²SCAN's do, so it probably exaggerates differences between layers. The slab's free faces can set its gap. The melt's height is fixed by an assumed volume for each oxide, which the added thickness mostly repeats.", "note": "This is one small glass. Its step scatters from glass to glass by 0.6 to 1.2 V, depending on the layer, so only the mean of many is a prediction. A state's shares are as the DFT code divides it among the atoms, and another division would give other shares.", "zero_of_the_shifts": "The blank only adds HfO₂ to HfO₂, which should shift nothing, yet its vacuum step lies 0.26 ± 0.05 V from that of the stack with no layer, for an unknown cause. So the zero of these shifts is unsure by about that much, and those from the blank were mostly more negative than the measured ones.", "r2SCAN": {"vacuum_step_hafnia_less_silica_eV": -1.24, "slab_gap_eV": 1.819, "highest_filled_state_shares": {"Si": 0.0, "O": 0.95, "Hf": 0.04, "Tc": 0.0, "Mo": 0.0}, "lowest_empty_state_shares": {"Si": 0.01, "O": 0.49, "Hf": 0.01, "Tc": 0.49, "Mo": 0.0}, "threshold_shift_V": -0.156, "largest_force_left_eV_per_angstrom": 0.117, "dopants": {"Mo": {"effective_coordination_number": 4.12, "oxygen_bond_angstrom": 1.795, "share_of_its_oxygens_on_Si": 0.04, "share_of_its_oxygens_on_Hf": 0.54}, "Tc": {"effective_coordination_number": 3.86, "oxygen_bond_angstrom": 1.709, "share_of_its_oxygens_on_Si": 0.12, "share_of_its_oxygens_on_Hf": 0.38}}, "Si_O_Si_bridges": 47, "oxygens_on_one_Si": 2, "O_O_bonds": 0}, "structure_from_the_learned_potentials": {"cell_angstrom": [10.5, 10.5, 31.0], "elements": "Si O O Si O O O O O O O O O O Si O O O O Si O Si O Si O O O Si O O Si O Si Si O O O O O Si O O Si Si Si Si Si O O O O O O Si Si O O O Si Si Si Si O O O O O O Si Si O O O O Hf O O Hf Hf O O Hf O O O O O Hf Hf O O Hf Hf O O Hf O O O O O Hf O O O Hf Hf Hf O O Hf O O O Hf O O O O O O O O Hf O Hf Hf Hf Hf O O O O O O O O Hf Hf Hf Hf O O O O O Tc O O O O O Mo O O O Mo O O O O O O O O O O Tc O O O Mo O O Mo Mo Mo", "tags": "100111110011010010000000101011011001100100010100000110010011110011111001221221222221111112221121211121212221121212221122112211212111221212221111111111111111111111111111111111111", "positions_angstrom": [[5.454, 5.343, 9.889], [6.033, 1.217, 6.254], [3.886, 8.082, 8.57], [3.143, 4.358, 11.798], [1.339, 1.207, 11.899], [0.554, 6.642, 11.768], [10.312, 0.316, 9.785], [6.798, 4.571, 10.364], [4.447, 2.524, 7.98], [1.002, 2.716, 5.217], [3.446, 2.871, 12.36], [7.731, 2.252, 11.208], [8.086, 0.843, 7.94], [1.362, 7.881, 9.609], [3.244, 1.565, 8.51], [6.092, 9.52, 7.786], [1.557, 4.322, 11.471], [9.304, 9.105, 7.989], [6.905, 5.936, 5.982], [1.547, 9.244, 5.821], [5.449, 5.414, 8.233], [9.769, 4.477, 8.45], [0.288, 3.91, 7.349], [2.596, 6.413, 5.944], [7.33, 3.736, 16.304], [10.462, 9.365, 5.542], [6.632, 0.315, 12.472], [6.982, 0.121, 6.956], [2.502, 3.8, 15.194], [4.08, 4.674, 10.503], [2.14, 1.703, 5.832], [9.289, 4.506, 11.548], [4.66, 8.041, 11.289], [4.805, 9.402, 8.757], [7.857, 9.764, 5.888], [8.891, 3.386, 9.24], [3.066, 7.75, 11.491], [8.753, 5.523, 7.759], [1.642, 5.239, 5.346], [2.9, 1.533, 11.651], [5.622, 3.816, 6.081], [9.032, 7.354, 5.925], [8.516, 5.862, 6.195], [7.882, 0.685, 11.536], [4.952, 2.414, 6.43], [0.196, 0.174, 11.401], [9.152, 8.893, 6.353], [4.192, 6.049, 5.924], [2.104, 0.169, 5.28], [2.278, 7.878, 5.239], [9.487, 4.816, 5.334], [2.961, 1.81, 10.054], [0.809, 9.221, 11.759], [5.515, 5.344, 6.597], [2.284, 7.912, 8.321], [5.086, 9.325, 10.342], [2.138, 6.531, 7.499], [2.01, 1.713, 7.468], [8.943, 10.374, 8.973], [1.462, 7.863, 11.211], [0.223, 5.179, 11.124], [8.14, 3.707, 10.664], [3.814, 0.082, 8.348], [1.738, 9.137, 7.424], [0.159, 5.303, 9.518], [9.33, 0.437, 12.235], [5.465, 6.792, 10.659], [3.881, 0.371, 12.214], [5.208, 10.244, 12.905], [0.465, 4.179, 5.759], [3.65, 2.209, 5.482], [5.137, 0.129, 14.52], [7.198, 10.023, 25.717], [1.95, 3.012, 25.734], [7.459, 8.276, 21.68], [1.951, 10.016, 25.722], [4.394, 6.509, 25.783], [2.338, 8.248, 21.656], [5.823, 3.012, 24.242], [9.638, 3.016, 25.78], [7.198, 3.019, 25.71], [0.578, 10.017, 24.25], [9.64, 6.519, 25.774], [8.799, 3.555, 18.736], [6.967, 6.408, 14.978], [5.919, 3.27, 18.56], [4.041, 4.693, 20.254], [4.827, 2.764, 20.292], [7.68, 4.878, 21.7], [1.95, 6.519, 25.732], [4.394, 3.007, 25.778], [0.58, 3.018, 24.259], [2.475, 4.652, 21.668], [8.721, 6.66, 21.994], [9.963, 4.767, 23.965], [4.85, 9.963, 20.56], [1.986, 8.264, 23.77], [0.838, 10.046, 22.109], [0.859, 8.319, 20.262], [6.145, 1.086, 20.164], [7.235, 8.266, 23.765], [10.092, 10.084, 20.383], [9.961, 8.268, 23.959], [0.854, 6.448, 21.917], [1.99, 4.769, 23.777], [8.493, 8.267, 25.347], [3.242, 1.259, 25.355], [7.497, 1.282, 21.615], [4.959, 6.6, 18.275], [7.236, 4.774, 23.761], [2.235, 1.202, 21.669], [4.393, 10.009, 25.781], [6.198, 8.373, 20.151], [9.639, 10.017, 25.773], [8.489, 1.267, 25.344], [7.233, 1.268, 23.759], [0.846, 3.017, 22.108], [6.146, 6.511, 22.09], [9.962, 1.27, 23.96], [4.707, 1.26, 23.959], [3.401, 9.975, 22.026], [6.795, 5.186, 19.952], [4.712, 4.763, 23.968], [3.242, 8.259, 25.356], [6.112, 3.05, 21.943], [4.949, 6.574, 20.259], [8.49, 4.767, 25.347], [5.956, 7.024, 16.689], [5.824, 10.013, 24.248], [3.415, 2.9, 21.909], [8.915, 1.256, 20.12], [7.484, 5.972, 17.59], [1.986, 1.272, 23.771], [4.71, 8.261, 23.965], [7.009, 4.017, 13.376], [7.2, 6.518, 25.726], [8.628, 9.975, 21.806], [0.581, 6.518, 24.256], [5.829, 6.513, 24.253], [3.245, 4.76, 25.361], [10.113, 2.896, 20.402], [3.693, 8.307, 20.12], [3.379, 6.492, 21.83], [4.544, 5.656, 15.712], [5.151, 8.623, 12.74], [1.431, 4.119, 19.907], [8.322, 10.017, 17.044], [4.352, 8.343, 15.961], [9.01, 10.221, 15.533], [4.506, 0.235, 17.359], [9.874, 7.523, 16.377], [0.883, 1.219, 20.147], [7.712, 4.762, 14.74], [7.04, 8.76, 16.989], [8.634, 3.04, 21.813], [3.417, 5.383, 13.063], [1.974, 3.812, 18.149], [7.88, 10.211, 10.215], [9.398, 4.869, 14.539], [9.57, 9.834, 18.267], [0.151, 6.397, 18.72], [3.412, 2.878, 18.168], [1.689, 8.456, 17.446], [6.103, 9.991, 22.172], [2.494, 10.397, 15.516], [7.525, 0.942, 17.403], [1.748, 6.663, 15.204], [4.08, 10.052, 15.889], [2.143, 5.42, 17.294], [0.68, 2.868, 17.575], [8.928, 8.096, 20.08], [7.322, 4.244, 18.124], [3.648, 1.107, 20.146], [9.568, 4.993, 20.547], [3.017, 5.376, 14.894], [10.12, 6.763, 20.455], [0.886, 7.054, 16.98]]}, "structure_after_r2SCAN": {"cell_angstrom": [10.5, 10.5, 31.0], "elements": "Si O O Si O O O O O O O O O O Si O O O O Si O Si O Si O O O Si O O Si O Si Si O O O O O Si O O Si Si Si Si Si O O O O O O Si Si O O O Si Si Si Si O O O O O O Si Si O O O O Hf O O Hf Hf O O Hf O O O O O Hf Hf O O Hf Hf O O Hf O O O O O Hf O O O Hf Hf Hf O O Hf O O O Hf O O O O O O O O Hf O Hf Hf Hf Hf O O O O O O O O Hf Hf Hf Hf O O O O O Tc O O O O O Mo O O O Mo O O O O O O O O O O Tc O O O Mo O O Mo Mo Mo", "tags": "100111110011010010000000101011011001100100010100000110010011110011111001221221222221111112221121211121212221121212221122112211212111221212221111111111111111111111111111111111111", "positions_angstrom": [[5.471, 5.32, 9.882], [6.033, 1.217, 6.254], [3.886, 8.082, 8.57], [3.155, 4.303, 11.76], [1.329, 1.173, 11.906], [0.592, 6.595, 11.767], [10.298, 0.309, 9.798], [6.819, 4.56, 10.361], [4.447, 2.524, 7.98], [1.002, 2.716, 5.217], [3.464, 2.823, 12.332], [7.731, 2.198, 11.126], [8.086, 0.843, 7.94], [1.369, 7.881, 9.614], [3.244, 1.565, 8.51], [6.092, 9.52, 7.786], [1.578, 4.264, 11.399], [9.304, 9.105, 7.989], [6.905, 5.936, 5.982], [1.547, 9.244, 5.821], [5.449, 5.414, 8.233], [9.769, 4.477, 8.45], [0.288, 3.91, 7.349], [2.596, 6.413, 5.944], [7.302, 3.379, 16.132], [10.462, 9.365, 5.542], [6.6, 0.31, 12.454], [6.982, 0.121, 6.956], [2.499, 3.519, 14.962], [4.107, 4.628, 10.484], [2.14, 1.703, 5.832], [9.326, 4.453, 11.536], [4.665, 8.019, 11.274], [4.805, 9.402, 8.757], [7.857, 9.764, 5.888], [8.901, 3.377, 9.23], [3.071, 7.754, 11.494], [8.753, 5.523, 7.759], [1.642, 5.239, 5.346], [2.89, 1.486, 11.65], [5.622, 3.816, 6.081], [9.032, 7.354, 5.925], [8.516, 5.862, 6.195], [7.867, 0.65, 11.52], [4.952, 2.414, 6.43], [0.178, 0.148, 11.41], [9.152, 8.893, 6.353], [4.192, 6.049, 5.924], [2.104, 0.169, 5.28], [2.278, 7.878, 5.239], [9.487, 4.816, 5.334], [2.952, 1.769, 10.057], [0.779, 9.187, 11.761], [5.515, 5.344, 6.597], [2.284, 7.912, 8.321], [5.094, 9.31, 10.34], [2.138, 6.531, 7.499], [2.01, 1.713, 7.468], [8.937, 10.365, 8.974], [1.465, 7.844, 11.214], [0.248, 5.146, 11.106], [8.152, 3.677, 10.662], [3.814, 0.082, 8.348], [1.738, 9.137, 7.424], [0.154, 5.313, 9.508], [9.307, 0.41, 12.24], [5.46, 6.766, 10.649], [3.854, 0.315, 12.232], [5.198, 10.197, 12.895], [0.465, 4.179, 5.759], [3.65, 2.209, 5.482], [5.108, -0.001, 14.538], [7.103, 9.579, 25.548], [1.855, 2.568, 25.565], [7.354, 7.85, 21.506], [1.855, 9.572, 25.553], [4.298, 6.064, 25.614], [2.235, 7.802, 21.499], [5.727, 2.568, 24.074], [9.542, 2.571, 25.611], [7.102, 2.575, 25.542], [0.482, 9.573, 24.082], [9.544, 6.075, 25.605], [8.774, 3.133, 18.543], [6.978, 6.123, 14.881], [5.898, 2.82, 18.383], [3.924, 4.264, 20.052], [4.724, 2.327, 20.088], [7.583, 4.425, 21.537], [1.855, 6.075, 25.564], [4.298, 2.562, 25.609], [0.484, 2.574, 24.09], [2.371, 4.202, 21.493], [8.63, 6.238, 21.82], [9.868, 4.322, 23.796], [4.733, 9.528, 20.39], [1.891, 7.82, 23.602], [0.744, 9.608, 21.936], [0.729, 7.862, 20.129], [6.031, 0.647, 19.996], [7.139, 7.822, 23.597], [9.985, 9.651, 20.234], [9.866, 7.824, 23.79], [0.755, 5.995, 21.755], [1.894, 4.325, 23.609], [8.397, 7.823, 25.179], [3.147, 0.815, 25.187], [7.383, 0.844, 21.449], [4.895, 6.231, 18.135], [7.141, 4.33, 23.593], [2.137, 0.769, 21.498], [4.298, 9.565, 25.612], [6.087, 7.947, 19.99], [9.544, 9.573, 25.605], [8.394, 0.823, 25.176], [7.138, 0.823, 23.59], [0.764, 2.59, 21.938], [6.052, 6.067, 21.914], [9.866, 0.826, 23.792], [4.611, 0.816, 23.79], [3.3, 9.54, 21.857], [6.721, 4.74, 19.782], [4.616, 4.319, 23.799], [3.147, 7.814, 25.187], [6.022, 2.626, 21.749], [4.836, 6.139, 20.12], [8.394, 4.322, 25.179], [5.949, 6.671, 16.605], [5.728, 9.568, 24.079], [3.33, 2.465, 21.724], [8.798, 0.818, 19.959], [7.438, 5.578, 17.478], [1.891, 0.827, 23.602], [4.615, 7.816, 23.796], [7.225, 3.815, 13.227], [7.104, 6.074, 25.558], [8.528, 9.539, 21.646], [0.485, 6.073, 24.087], [5.733, 6.069, 24.084], [3.15, 4.316, 25.192], [10.0, 2.459, 20.255], [3.574, 7.86, 19.964], [3.278, 6.043, 21.68], [4.541, 5.36, 15.621], [5.176, 8.58, 12.725], [1.329, 3.64, 19.704], [8.352, 9.648, 16.833], [4.377, 8.084, 15.841], [9.059, 9.759, 15.326], [4.626, -0.137, 17.392], [9.775, 7.19, 16.311], [0.771, 0.786, 19.989], [7.784, 4.509, 14.679], [7.031, 8.439, 16.858], [8.539, 2.588, 21.673], [3.386, 5.32, 13.032], [1.937, 3.407, 17.961], [7.875, 10.162, 10.209], [9.479, 4.661, 14.608], [9.559, 9.462, 18.086], [0.069, 5.924, 18.581], [3.378, 2.47, 17.99], [1.58, 8.044, 17.438], [6.002, 9.556, 21.998], [2.52, 10.133, 15.654], [7.589, 0.607, 17.113], [1.679, 6.411, 15.127], [4.129, 9.79, 15.898], [2.106, 5.029, 17.1], [0.721, 2.485, 17.234], [8.812, 7.67, 19.891], [7.279, 3.827, 17.973], [3.529, 0.677, 19.966], [9.472, 4.54, 20.428], [2.972, 5.132, 14.855], [9.996, 6.328, 20.31], [0.783, 6.671, 16.888]]}, "run_times": ["melt and quench of 2 cells with the learned potential PET-MAD, 64 runs (177 atoms): 2,484 to 8,202 s each on 4 vCPUs (AMD EPYC, Intel Xeon).", "r²SCAN relaxation, 128 runs (177 atoms): 149 to 1,150 s each on 16 vCPUs (AMD EPYC, Intel Xeon).", "HSE06 single point, 4 runs (177 atoms): 838 to 1,922 s each on 16 vCPUs (AMD EPYC, Intel Xeon)."]}